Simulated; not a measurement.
{"formula": "Ag2SnSe2S", "space_group": "Cmc2_1", "property": "self-trapping of a carrier as a small polaron", "of": {"carrier": "electron"}, "method": {"name": "r²SCAN+rVV10 supercell at one k-point, searched from several distortions in PBEsol, with the carrier's self-interaction avoided by taking its energy from an orbital of the distorted, neutral cell and its forces from a run with a twentieth of it, and corrected for the cell's size", "program": "VASP 6.6.1, with our DFT code for the permittivities, and pydefect 0.10.1 for the correction", "known_error": "In 34 cases in oxides and halides, of which only three were free holes, it agreed with measurement on whether a carrier traps itself."}, "notes": ["A starting distortion around a single atom was calculated for Sn and Ag, and for no other element.", "The values leave out spin–orbit coupling.", "The remaining notes are on the crystal's structure and ground state.", "r²SCAN+rVV10 puts Cu's and Ag's filled d levels too high, so such a compound's gap is typically 0.6 to 1.1 eV too narrow, and can close."], "values": {"trapping_energy_eV": 0.0}, "structure": {"cell": {"a": 12.493, "b": 7.324, "c": 6.826}, "sites": [["Ag", "8b", 0.1465, 0.1598, 0], ["Sn", "4a", 0, 0.3315, 0.4779], ["Se", "8b", 0.1699, 0.178, 0.3801], ["S", "4a", 0, 0.3517, 0.8466]], "relaxed_in": "r²SCAN+rVV10", "starting_structure": "a calculated one from the Alexandria database"}, "ground_state": {"method": "r²SCAN+rVV10", "program": "our DFT code", "energy_above_hull_meV_per_atom": 39, "magnetic_order": "none"}, "notes_on_the_results": {"notes": ["The supercell has 48 atoms, and its images lie 10.0 Å apart. In that cell, at one mean-value k-point, away from Γ, VASP relaxed three starting distortions with PBEsol, and then with r²SCAN+rVV10 the lowest that stayed localised. In r²SCAN+rVV10, at that k-point, the undistorted cell's lowest empty orbital is 42% on Se, 23% on Sn, 19% on S and 16% on Ag, counting only what lies within spheres about the atoms, which would miss much of it if it is s-like. The electron's level is the energy of the lowest empty orbital of the distorted, neutral cell.", "A localised electron is only metastable, and costs 0.64 eV more than a free one at the conduction-band bottom. So the trapping energy is given as 0. Its level lies 0.19 eV above that edge, and the distortion costs 0.45 eV.", "24% of its orbital is on one Sn, with 19% in all on two S and 20% in all on two Se nearby. The Sn's 2 bonds to S, of 2.48 to 2.52 Å, lengthen by between 0.11 and 0.21 Å, and its 2 bonds to Se, of 2.49 Å, lengthen by 0.08 Å.", "These energies already include pydefect's correction for the cell's small size, mostly for the ions' polarisation beyond it. It lowers the electron's energy by 0.05 eV and deepens its level by 0.10 eV, but those parts depend on the supercell, and only the totals belong to the crystal. The correction uses a high-frequency permittivity of 8.0 to 9.6 by axis, and a static permittivity of 10.4 to 13.2 by axis, from our DFT code's perturbation theory with r²SCAN. That functional gives this crystal a direct gap of only 0.35 eV, so the permittivity is a rough one, from a coarse k-mesh that avoids the points of high symmetry."]}, "run_times": {"this_property": ["Our DFT code, r²SCAN single point, 2 runs (12 atoms): 26 s (36 k-points) and 39 s (120 k-points) on 4 vCPUs (Intel Xeon).", "Our DFT code, r²SCAN single point with band energies (12 atoms, 72 k-points, bands at 84 k-points): 13 s on 16 vCPUs (AMD EPYC).", "Our DFT code, r²SCAN single point with band energies (12 atoms, 72 k-points, bands at 8 k-points): 36 s on 4 vCPUs (Intel Xeon Platinum 8488C).", "Our DFT code, r²SCAN DFPT permittivity and Born charges with their ground state (12 atoms, 36 k-points): 4.1 min on 16 vCPUs (AMD EPYC).", "Our DFT code, r²SCAN DFPT Γ-point phonons with their ground state (12 atoms, 36 k-points): 16 min on 16 vCPUs (AMD EPYC).", "pydefect, finite-size charge corrections, 4 runs: 3 to 5 s each on 4 vCPUs (Intel Xeon), summing to 14 s."]}}